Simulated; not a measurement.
{"formula": "Fr2RbAsI6", "space_group": "Fm-3m", "property": "refractive index and optical absorption", "method": {"name": "r²SCAN+rVV10 by independent particles, moved to HSE06's gap, without excitons, local fields, phonons or spin–orbit coupling", "program": "dft", "known_error": "In our tests on 54 crystals with direct gaps over 1.2 eV, it missed the refractive index measured below the gap by 3% on average, while Abbe numbers were about a quarter too high, and absorption near the edge was often only half the measured."}, "notes": ["The onsets share the error of HSE06's gap. In our tests on 150 semiconductors to which it gave 1 to 4 eV, HSE06 missed the measured gap by 0.3 eV on average, and was up to about 1 eV too narrow in ionic ones.", "The remaining notes are on the crystal's structure and ground state.", "Nearly all the compounds of Fr from which the hull is built are copies of like elements' compounds, so a missing competing phase is likelier than usual.", "The gap of a halide in r²SCAN+rVV10 is typically 25 to 35% too narrow, by our tests.", "With spin–orbit coupling a gap in r²SCAN+rVV10 is usually too narrow, so it needn't be nearer the real one than the gap without."], "caution": "Some of these results are doubtful; see the notes after them.", "values": {"refractive_index_at_long_wavelengths": 2.13, "electronic_permittivity": 4.52, "refractive_index_at_589_nm": 2.3, "abbe_number": 7.3, "onset_of_direct_absorption_at_1_per_μm_eV": 3.07, "onset_above_band_gap_eV": 0.0, "onset_of_direct_absorption_at_10_per_μm_eV": 3.23, "direct_absorption_at_589_nm_per_μm": 0, "efficiency_of_an_ideal_solar_cell_0.5_μm_thick_by_direct_absorption_percent": 3.7}, "structure": {"cell": {"a": 12.433}, "sites": [["Fr", "8c", 0.25, 0.25, 0.25], ["Rb", "4a", 0, 0, 0], ["As", "4b", 0.5, 0.5, 0.5], ["I", "24e", 0.2711, 0, 0]], "relaxed_in": "r²SCAN+rVV10", "starting_structure": "a guess, made by putting other elements into another crystal's structure, with its cell estimated from like compounds, by learned potentials and a fit to DFT's volumes"}, "ground_state": {"method": "r²SCAN+rVV10", "program": "dft", "energy_above_hull_meV_per_atom": 80, "magnetic_order": "none"}, "notes_on_the_results": {"notes": ["Every transition is moved up by 0.42 eV, which makes the least direct gap 3.07 eV, as in HSE06. That is also its band gap.", "The transition across r²SCAN+rVV10's least direct gap, at L, is allowed: its Kane energy 2|p|²/m is 2.12 eV, as a mean over polarisations. Another strong transition lies only 0.13 eV higher, and isn't counted.", "Up to 10 eV, the mean ε₂, smoothed by 0.1 eV, has peaks of 7.8 at 3.8 eV, 8.9 at 4.6 eV, 6.3 at 6.9 eV and 3.3 at 9.0 eV.", "Sunlight (AM1.5G) offers 1.5 mA/cm² above the band gap of 3.07 eV, of which a film 500 nm thick on a mirror, with no reflection at its front, absorbs 1.5. With only the radiative loss of a perfect absorber with that gap, a film's efficiency would be 3.7%.", "Spin–orbit coupling, which is left out, narrows the least direct gap by 0.25 eV, and may move the onsets by as much."]}, "run_times": {"this_property": ["HSE06 single point with band energies (10 atoms, 3×3×3 k-mesh, bands at 3 k-points): 21 s on 32 vCPUs (Intel Xeon).", "r²SCAN+rVV10 single point with independent-particle optics, 2 runs (10 atoms, 4×4×4 k-mesh): 42 s (1 k-point for the optics, 30 empty bands) and 7.4 min (79 empty bands, k·p interpolation between the k-points) on 4 vCPUs (Intel Xeon).", "Together these used 43 vCPU-minutes."]}}